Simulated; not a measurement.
{"formula": "HfTeSe4", "space_group": "P2/m", "property": "refractive index and optical absorption", "method": {"name": "r²SCAN+rVV10 by independent particles, moved to HSE06's gap, without excitons, local fields, phonons or spin–orbit coupling", "program": "dft", "known_error": "In our tests on 54 crystals with direct gaps over 1.2 eV, it missed the refractive index measured below the gap by 3% on average, while Abbe numbers were about a quarter too high, and absorption near the edge was often only half the measured."}, "notes": ["Local fields would lower the index and the absorption most for light polarised perpendicular to its layers. In our tests on four layered semiconductors, that index less the one within the layers was 0.2 to 0.6 too high, so a large birefringence may be half the real one, and a small one many times too small or of the wrong sign. If p, d or f levels of Te form a band edge, spin–orbit coupling mixes them, which can shrink the spread between polarisations.", "The onsets share the error of HSE06's gap. In our tests on 150 semiconductors to which it gave 1 to 4 eV, HSE06 missed the measured gap by 0.3 eV on average, and was up to about 1 eV too narrow in ionic ones.", "Coordinates of k are in the reciprocal axes of the conventional cell.", "The remaining notes are on the crystal's structure and ground state.", "Without spin–orbit coupling, a narrow gap in r²SCAN+rVV10 of a compound of Sb, Te, Hg or Tl can be too wide as well as too narrow.", "With spin–orbit coupling a gap in r²SCAN+rVV10 is usually too narrow, so it needn't be nearer the real one than the gap without."], "caution": "Some of these results are doubtful; see the notes after them.", "values": {"refractive_index_at_long_wavelengths": 3.78, "electronic_permittivity": 14.3, "refractive_index_at_589_nm": 4.96, "refractive_index_at_589_nm_by_polarisation": {"nearly perpendicular to the bc plane": 3.77, "at 4° from c": 5.26, "along b": 5.8}, "birefringence_at_long_wavelengths": 1.041, "birefringence_at_589_nm": 2.029, "abbe_number": null, "onset_of_direct_absorption_at_1_per_μm_eV": 1.38, "onset_above_band_gap_eV": 0.18, "onset_of_direct_absorption_at_10_per_μm_eV": 1.73, "direct_absorption_at_589_nm_per_μm": 43, "efficiency_of_an_ideal_solar_cell_0.5_μm_thick_by_direct_absorption_percent": 29.2}, "structure": {"cell": {"a": 6.168, "b": 3.836, "c": 6.791, "beta": 90.71}, "sites": [["Hf", "1a", 0, 0, 0], ["Te", "1f", 0, 0.5, 0.5], ["Se", "2m", 0.258, 0, 0.32], ["Se", "2n", 0.2507, 0.5, 0.8436]], "relaxed_in": "r²SCAN+rVV10", "starting_structure": "a calculated one from the Materials Project"}, "ground_state": {"method": "r²SCAN+rVV10", "program": "dft", "energy_above_hull_meV_per_atom": 31, "magnetic_order": "none"}, "notes_on_the_results": {"notes": ["Every transition is moved up by 0.27 eV, which makes the least direct gap 1.22 eV, as in HSE06. The band gap in HSE06 is 1.20 eV, and without phonons nothing is absorbed between the two.", "The transition across r²SCAN+rVV10's least direct gap, at the zone-boundary point k = (0, 0, 0.5), is allowed: its Kane energy 2|p|²/m is 2.31 eV, as a mean over polarisations.", "Some polarisation reaches 1 per μm at 1.25 eV, and at 1.65 eV all of them do, a spread of 0.41 eV. The first polarisation lies at 11° from c and the last along b, 90° apart.", "Up to 8 eV, the mean ε₂, smoothed by 0.1 eV, has peaks of 20 at 2.3 eV, 18 at 3.5 eV and 6.9 at 6.1 eV.", "Light of 589 nm lies above the direct gap, so the index there is the real part of a complex one, which we haven't tested and which can change fast with the wavelength. The mean index doesn't rise from 656 nm to 486, where it is 5.12 and 3.56, so it has no Abbe number.", "Sunlight (AM1.5G) offers 40.2 mA/cm² above the band gap of 1.20 eV, of which a film 500 nm thick on a mirror, with no reflection at its front, absorbs 35.3. With only the radiative loss of a perfect absorber with that gap, a film's efficiency would be 29.2%.", "Spin–orbit coupling, which is left out, narrows the least direct gap by 0.15 eV, and may move the onsets by as much."]}, "run_times": {"this_property": ["HSE06 single point with band energies (6 atoms, 96 k-points, bands at 8 k-points): 21 s on 16 vCPUs (AMD EPYC).", "r²SCAN+rVV10 single point with independent-particle optics (6 atoms, 216 k-points, 88 bands, k·p interpolation between the k-points): 53 s on 4 vCPUs (AMD EPYC).", "r²SCAN+rVV10 single point with independent-particle optics (6 atoms, 216 k-points, 1 k-point for the optics, 15 empty bands): 26 s on 4 vCPUs (AMD EPYC).", "Together these used 11 vCPU-minutes."]}}